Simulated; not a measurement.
{"formula": "Y2AlSe", "space_group": "Cmcm", "property": "electric field gradients and quadrupole couplings", "method": {"name": "r²SCAN", "program": "dft", "known_error": "In our tests on 74 crystals, 83 quadrupole couplings of various elements lay typically 10% from the measured ones, and within 25% four times in five, though small ones can be far off."}, "notes": ["The gradients are for atoms at rest. Vzz is the tensor's principal value of largest size. A coupling is the size of eQVzz/h, for the isotope's tabulated quadrupole moment Q (Stone, IAEA, INDC(NDS)-0833, 2021). A site's number counts its element's sites in the structure's order."], "caution": "Some of these results are doubtful; see the notes after them.", "values": {"sites": {"Y1": {"Vzz_1e21_V_per_m2": -1.51, "asymmetry": 0.8}, "Y2": {"Vzz_1e21_V_per_m2": -5.86, "asymmetry": 0.05}, "Al": {"Vzz_1e21_V_per_m2": -0.96, "asymmetry": 0.63, "Vzz_axis": "along a", "isotope": "27Al", "quadrupole_coupling_size_MHz": 3.4, "highest_NQR_line_MHz": 0.956}, "Se": {"Vzz_1e21_V_per_m2": -5.5, "asymmetry": 0.3}}}, "structure": {"cell": {"a": 4.271, "b": 22.517, "c": 4.099}, "sites": [["Y", "4c", 0, 0.0669, 0.25], ["Y", "4c", 0, 0.3213, 0.25], ["Al", "4c", 0, 0.4619, 0.25], ["Se", "4c", 0, 0.1932, 0.25]], "relaxed_in": "r²SCAN", "starting_structure": "a calculated one from the Alexandria database"}, "ground_state": {"method": "r²SCAN", "program": "dft", "energy_above_hull_meV_per_atom": 0, "magnetic_order": "none"}, "notes_on_the_results": {"notes": ["By Löwdin's projections, Al's p orbital along the axis of Vzz holds 0.93 electrons, and the two across it 0.82 each on average. These counts move charge from anions to cations, so they compare only between sites with like neighbours, and to about 0.03 electron. In our tests an imbalance of under 0.2 electron followed the gradient poorly.", "At Y1, Y2 and Se, a coarser mesh of k-points may change the gradient by up to a quarter, or by 0.04 × 10²¹ V/m² where it is small.", "Where the asymmetry is near 1, Vzz's sign and axis say little."]}, "run_times": {"this_property": ["r²SCAN single point with electric field gradients, 2 runs (8 atoms): 5 s (880 k-points) and 19 s (2,160 k-points) on 16 vCPUs (AMD EPYC).", "r²SCAN single point (8 atoms, 480 k-points): 29 s on 4 vCPUs (AMD EPYC).", "Together these used 8.3 vCPU-minutes."]}}